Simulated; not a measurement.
{"formula": "Sr3Ti2MoO9", "space_group": "C2/m", "property": "electronic permittivity and Born charges", "method": {"name": "HSE06 perturbation theory, with the ions held, on the structure from r²SCAN+U (U = 1.4 eV on Ti and 2.7 eV on Mo), in its magnetic order and averaged over that order's domains", "program": "dft", "known_error": "In our tests of HSE06 on 15 magnetic insulators, beside four in which it gave no value or didn't finish, the electronic permittivity was typically 6% from the measured one, and no crystal's mean error was much over 10%, except in two compounds of Eu, whose values were 20 and 51% too high, but no tested crystal had a moment on a 4d or 5d metal."}, "notes": ["The indices and the reflectance, at normal incidence, hold well below the gap and above the vibrations, and the polarisability is by Clausius and Mossotti's relation. A single permittivity is a mean over directions, and the single index and the reflectance follow from the mean electronic permittivity. The principal indices are listed lowest first, and the birefringence is their spread.", "Tensors have x along a and y in the plane of a and b, and a Born tensor is that of the atom at its site's listed position, with a row for each direction of the field. An element's sites are numbered in the structure's order.", "The structure's stability wasn't tested in HSE06.", "The remaining notes are on the crystal's structure and ground state.", "The gap in r²SCAN+U may be too narrow, but a U on Mo or W can also open a gap in a crystal that is really a metal.", "r²SCAN+U can choose the wrong magnetic order, or give one to a crystal that really has none.", "With a U, an order of the d orbitals can distort a crystal far more than it really does."], "caution": "Some of these results are doubtful; see the notes after them.", "structure": {"cell": {"a": 9.687, "b": 5.559, "c": 6.848, "beta": 90.68}, "sites": [["Sr", "2a", 0, 0, 0], ["Sr", "4i", 0.3334, 0, 0.6704], ["Ti", "4i", 0.3325, 0, 0.164], ["Mo", "2c", 0, 0, 0.5], ["O", "2b", 0, 0.5, 0], ["O", "4e", 0.25, 0.25, 0], ["O", "4i", 0.1739, 0, 0.3296], ["O", "8j", 0.0809, 0.2522, 0.6713]], "relaxed_in": "r²SCAN+U (U = 1.4 eV on Ti and 2.7 eV on Mo)", "starting_structure": "a calculated one from the Alexandria database"}, "values": {"electronic_permittivity": 6.03, "refractive_index": 2.46, "principal_refractive_indices": [2.428, 2.431, 2.51], "birefringence": 0.081, "reflectance_below_the_gap": 0.178, "electronic_polarisability_Å3_per_formula_unit": 27.6, "electronic_permittivity_tensor": [[6.24, 0, -0.14], [0, 5.91, 0], [-0.14, 0, 5.96]], "born_charges_e": [{"site": "Sr1", "mean": 2.57, "tensor": [[2.54, 0, 0.06], [0, 2.49, 0], [-0.02, 0, 2.68]]}, {"site": "Sr2", "mean": 2.56, "tensor": [[2.58, 0, -0.01], [0, 2.61, 0], [0.02, 0, 2.49]]}, {"site": "Ti", "mean": 7.2, "tensor": [[7.13, 0, -0.12], [0, 7.14, 0], [0.03, 0, 7.34]]}, {"site": "Mo", "mean": 5.26, "tensor": [[4.59, 0, 1.09], [0, 6.11, 0], [1.11, 0, 5.07]]}, {"site": "O1", "mean": -3.25, "tensor": [[-4.24, 0, 1.4], [0, -2.07, 0], [1.99, 0, -3.44]]}, {"site": "O2", "mean": -3.19, "tensor": [[-2.44, 0.86, -0.7], [1.04, -3.76, 1.41], [-1.02, 1.72, -3.37]]}, {"site": "O3", "mean": -2.82, "tensor": [[-4.04, 0, 1.7], [0, -1.73, 0], [1.33, 0, -2.7]]}, {"site": "O4", "mean": -3.02, "tensor": [[-2.34, -1.14, -1.07], [-1.1, -3.76, -1.51], [-0.95, -1.38, -2.96]]}]}, "ground_state": {"method": "r²SCAN+U", "program": "dft", "energy_above_hull_meV_per_atom": 7, "magnetic_order": "antiferromagnetic"}, "notes_on_the_results": {"notes": ["Those differ slightly, which adds to the error of any difference between the runs, and can by itself fail a check.", "The field's first k-mesh was too coarse, so HSE06's response is from a finer one.", "Where the gap without exact exchange is narrow or closed, as it is here, HSE06's electronic permittivity can be far off.", "The remaining notes are on the crystal's structure and ground state.", "The crystal's relaxation began in space group P-3m1 with 15 atoms in the primitive cell, and didn't keep that symmetry."]}, "run_times": {"this_property": ["HSE06 single point (30 atoms, 24 k-points, spin-polarised): 36 min on 16 vCPUs (AMD EPYC).", "HSE06 DFPT permittivity and Born charges with their ground state (30 atoms, 24 k-points, spin-polarised): 73 min on 32 vCPUs (Intel Xeon).", "PBEsol+U single point, 6 runs (30 atoms, spin-polarised): from 10 s (24 k-points) to 27 s (120 k-points) on 16 vCPUs (AMD EPYC), summing to 84 s.", "PBEsol+U search for the lowest filling of the orbitals (30 atoms, 8 k-points, spin-polarised, light settings): 85 s on 4 vCPUs (AMD EPYC).", "PBEsol+U single point with band energies, 3 runs (30 atoms, 120 k-points, spin-polarised): from 31 s (bands at 30 k-points) to 80 s (bands at 217 k-points) on 16 vCPUs (AMD EPYC), summing to 2.5 min.", "HSE06 DFPT permittivity and Born charges with their ground state (30 atoms, 96 k-points, further k-points of its own for the field's response, spin-polarised): 2.0 h on 32 vCPUs (AMD EPYC).", "Together these used 112 vCPU-hours."]}}